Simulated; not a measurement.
{"step": "Ru(C6H6)(chd)* → Ru(chd)* + C6H6*", "covered_by": "NH*, 10 in the cell, or 5.9 a nm²", "abbreviations": {"chd": "1,3-cyclohexadiene, C6H8", "C6H6": "benzene, C6H6"}, "face": "Ru(10-15)", "about": "Part of a network of reactions for the thermal atomic layer deposition of Ru on itself. The slab was cut from the crystal at rev-vdW-DF2's lattice (a = 2.711, c = 4.276 Å), and is 7.2 Å thick, with its lowest 50% of atoms held. It has narrow (0001) terraces, between steps of both close-packed sorts. In rev-vdW-DF2's tests of this slab with Cl, CO and an adatom, a finer k-mesh than the energies' moved an energy of adsorption by up to 0.01 eV (0.6%), a wider cell (where the site was the same) by 0.01 eV (0.6%), and more held layers by 0.13 eV (7.0%), where the percentages are of those energies' mean size.", "method": "Plane-wave PAW DFT in our DFT code. rev-vdW-DF2 made the structures and vibrations, from starts that learned potentials proposed, and r²SCAN+rVV10, optB88-vdW and RPBE are single points on those structures. optB88-vdW is close kin to rev-vdW-DF2, so their agreement shows little. RPBE has no dispersion, so it binds large fragments too weakly, to the slab and to each other. A star marks what is adsorbed. Energies are electronic, with no zero-point energy unless they say so. PET-MAD ran with D3 dispersion. The slab is Ru100, with its lowest 50 atoms held, in a cell of 1.69 nm² by 25 Å, with a dipole correction. Its k-mesh is 2×2 shifted for structures and 2×2 shifted for energies, which are extrapolated from a Gaussian smearing of 0.2 eV. Each energy had a search for lower electronic states. rev-vdW-DF2's also tested for a magnet, and the other methods have spin only where it found one. In a bond or a structure the slab's atoms are marked (s) and the layer's (l), and z is from the slab's highest atom under the layer alone. Atoms count as bonded within 1.22 times the sum of their covalent radii plus 0.1 Å, and hollows of different stacking aren't told apart. Wavenumbers are with the slab held still, so by the reduced mass the stretch of a bond to one of its atoms is too low, by up to about half where that atom is much the lighter. The layer is held still too, so the stretch of a heavy atom's bond to one of its light atoms can be several times too low. The layer's copies are spectators, and whatever the equation names is added to them. Every structure has that same count, which stay whole on the slab but are arranged anew, and its energy is taken against the layer alone, as its own search arranged it, which needn't be the lowest way. What is added can squeeze the spectators into the rest of a small cell, which can cost more than on a wide face at this coverage. Only a metal atom that is added, bare or in a complex, may bond to spectators, and not if one of its ligands is their like. Any other bond to one counts as another species, and so as another step. Whether such a layer would form, or last at a process's temperature, isn't tested here. Each reactant and product is at its lowest found, in a cell of its own with the whole layer. But Ru(C6H6)(chd)* was sought by landing the free molecule, so a lower form may lie behind a barrier. A path may pass through such a form, and the values still count from the given one.", "the_layer_alone_in_rev-vdW-DF2": {"copies_by_their_bonds": {"N to 3 Ru": 8, "N to 4 Ru": 2}}, "search": "The learned potential PET-MAD began 32 scans, tried tops in 80 further arrangements of the spectators, and refined the lowest. DFT tried 3 of its lowest paths, and a lower one may exist. Moves between sites, of the spectators too, are taken to be faster than the step.", "known_errors": ["Against 15 barriers of small molecules on Ru, Rh, Ir and NiAl, derived from measurements (three are those of functionals that match molecular beams, one of them RPBE), the mean absolute error was 0.41 eV (46% of the mean size) in rev-vdW-DF2, 0.50 (55%) in r²SCAN+rVV10, 0.35 (39%) in optB88-vdW and 0.16 (18%) in RPBE. On average rev-vdW-DF2 put the 7 from the gas 0.56 eV (77%) too low, the 5 splittings on the surface 0.29 eV (31%) too low and the 3 recombinations 0.28 eV (22%) too high. In rev-vdW-DF2, 29 differences between them of over 0.2 eV (0.87 on average) were 58% off, and 86% had the right sign. So rev-vdW-DF2 missed our pass mark (0.2 eV and 25%, with differences under 50% off and 85% right in sign). RPBE met it. Trends between faces are barely tested. No measured case had a halogen, a precursor or a large ligand, or was on Mo or a silicide.", "In all 26 whole reactions that were checked against tabulated enthalpies (of metal halides, carbonyls and RuO₄), all four methods put the way from the gaseous precursor to the film too far uphill, by a mean 1.6 to 1.9 eV a molecule (47% to 57% of the mean size). Their spread doesn't show this error, and how it's shared among the steps is unknown.", "That check is of clean faces. Among spectators only two values were checked, water's binding among O on Ru and CO's barrier to burning among O on Rh (with 0.44 of a layer, against the measured 0.5), and the mean absolute error was 0.18 eV (20% of the mean size) in rev-vdW-DF2, 0.33 (37%) in r²SCAN+rVV10, 0.18 (21%) in optB88-vdW and 0.27 (30%) in RPBE. These are too few for a pass.", "A lower arrangement may exist. A fragment that is no step's reactant has seldom had such a start.", "Of 161 random states and tops on covered faces, a search twice as long from another seed found one lower by over 0.1 eV for 29 (18%), by 1.12 eV at most, and only a higher one for 25. It found one for 1 of the 2 that had none.", "In 14 random cases with no spin in the narrower cells, VASP's r²SCAN+rVV10 gave the saddles' heights over their two ends within 0.008 eV of this program's on average (1.0% of their mean size), and 0.04 eV at worst."], "outcome": "The top is a saddle that was converged on DFT's forces, with a negative curvature along its mode. DFT relaxations from its two sides gave the structures before and after it. Those could stop at 0.05 eV/Å, so either may be a shelf and no true minimum.", "top_above_the_reactants_eV": {"covered": {"rev-vdW-DF2": 0.5, "r²SCAN+rVV10": 0.37, "optB88-vdW": 0.55, "RPBE": 0.64, "range": "0.27 eV, 52% of their mean size (0.18 eV without RPBE)"}}, "top_above_the_free_molecule_eV": {"covered": {"rev-vdW-DF2": -1.59, "r²SCAN+rVV10": -2.06, "optB88-vdW": -1.56, "RPBE": 1.27, "range": "3.33 eV, 206% of their mean size (0.50 eV without RPBE)", "signs": "differ, but only by RPBE's"}}, "entrance": "PET-MAD pressed the molecule through the layer onto the slab and lifted it off in several ways, and DFT relaxed only the highest point of the lowest one or two, with the height of its centre held and springs that keep its bonds from stretching far, which can raise it. A point whose layer then moved by over 0.8 Å is passed over, so the easiest way in may be lower. It lay 4.3 Å from the slab, and at -0.29 eV against the free molecule in rev-vdW-DF2. So no clear barrier over the gas was seen, but the potential may hide one further in.", "rates": {"about": "By transition-state theory, at kT/h over the highest in free energy of the top and the two sides, with no tunnelling, diffusion or count of equivalent paths. Where two fragments meet, a constant is per site, and is to be multiplied by both coverages. The adsorbate's atoms vibrate harmonically on a rigid slab, with imaginary modes and those under 50 cm⁻¹ raised to that, which understates the entropy of what is loosely bound. They leave out the layer's own vibrations and the entropy of its arrangements. The products apart have no energy here, so no rise to them is counted.", "°C": [200, 300, 400], "forward": {"rev-vdW-DF2_zero_point_change_to_the_top_eV": -0.03, "rev-vdW-DF2_prefactor_over_the_top_at_300_°C_per_s": "1.5e+13", "log10_rate_constant_per_s": {"rev-vdW-DF2": [8.2, 9.1, 9.8], "r²SCAN+rVV10": [9.5, 10.2, 10.7], "optB88-vdW": [7.6, 8.6, 9.3], "RPBE": [6.7, 7.9, 8.7], "range": [2.8, 2.3, 2.0], "range_without_RPBE": [1.9, 1.6, 1.4]}}, "from_the_gas": {"about": "Of an ideal gas that is trapped at every collision, and then either leaves or takes this step, on 15 sites a nm². It assumes a free way to where the path begins, which may be a ready hole in the layer, so the real chance may be orders of magnitude lower.", "collisions_per_site_and_s_at_10_Pa": [5000.0, 4600.0, 4200.0], "log10_chance_per_collision_if_the_way_in_is_free": {"rev-vdW-DF2": [0.0, 0.0, 0.0], "r²SCAN+rVV10": [0.0, 0.0, 0.0], "optB88-vdW": [0.0, 0.0, 0.0], "RPBE": [-19.4, -16.9, -15.2], "range": [19.4, 16.9, 15.2], "range_without_RPBE": [0.0, 0.0, 0.0]}}}, "in_rev-vdW-DF2": {"apart": {"Ru(C6H6)(chd)*": "Ru to 4 Ru; C to 1 Ru (×4)"}, "along_the_path": {"before": {"eV_against_the_top_on_the_structures_mesh": -0.3, "parting_Ru1–C26_Å": 2.54, "bonded": "Ru to 5 Ru; C to 1 Ru (×6)"}, "top": {"eV_against_the_top_on_the_structures_mesh": 0.0, "parting_Ru1–C26_Å": 3.26, "bonded": "Ru to 4 Ru; C to 1 Ru (×4); C to 2 Ru"}, "after": {"eV_against_the_top_on_the_structures_mesh": -0.36, "parting_Ru1–C26_Å": 4.29, "bonded": "Ru to 5 Ru; C to 1 Ru (×4)"}}, "at_the_top": {"bonds_to_the_slab_Å": {"Ru1–Ru(s)": [2.42, 2.7, 2.72, 2.85], "C16–Ru(s)": [2.14], "C18–Ru(s)": [2.34], "C22–Ru(s)": [2.31], "C24–Ru(s)": [2.19], "C26–Ru(s)": [2.42, 2.45]}, "own_bonds_Å": {"Ru1–C2": 2.17, "Ru1–C4": 2.17, "C2–C4": 1.44, "Ru1–C6": 2.33, "C4–C6": 1.41, "C6–C8": 1.52, "C8–C11": 1.54, "Ru1–C14": 2.23, "C2–C14": 1.43, "C11–C14": 1.51, "C16–C18": 1.43, "C18–C20": 1.43, "C20–C22": 1.41, "C22–C24": 1.43, "C16–C26": 1.46, "C24–C26": 1.44}, "bader_charge_e": -0.44, "bader_charges_e": {"Ru1": 0.25, "C2": -0.13, "C4": -0.1, "C6": -0.12, "C8": 0.05, "C11": 0.06, "C14": -0.11, "C16": -0.11, "C18": -0.1, "C20": -0.08, "C22": -0.1, "C24": -0.11, "C26": -0.16}, "work_function_eV": {"the_layer_alone": 3.76, "with_it": 3.47}, "wavenumbers_cm-1": "49i 61 72 83 96 105 110 128 165 177 207 232 269 282 287 325 403 437 477 518 533 545 569 574 618 732 744 774 780 793 801 823 842 848 855 866 881 892 898 956 958 967 976 977 1006 1035 1084 1091 1093 1110 1128 1153 1208 1249 1280 1285 1306 1346 1365 1371 1391 1394 1420 1437 1443 1452 1454 2825 2892 2906 2955 2982 2990 3001 3031 3052 3056 3063 3077 3081 3104", "to_the_nearest_spectators_Å": ["H7–H(l) 1.88", "C20–H(l) 2.14", "H15–N(l) 2.63"], "structure_Å": "Ru1 0.00 0.00 0.93; C2 1.40 0.28 2.56; H3 2.42 0.65 2.37; C4 1.08 -1.12 2.44; H5 1.83 -1.84 2.10; C6 -0.26 -1.44 2.74; H7 -0.61 -2.45 2.52; C8 -0.89 -0.77 3.95; H9 -0.37 -1.14 4.85; H10 -1.94 -1.06 4.07; C11 -0.75 0.76 3.86; H12 -0.46 1.19 4.84; H13 -1.71 1.23 3.60; C14 0.29 1.15 2.83; H15 0.48 2.22 2.75; C16 -3.14 -0.46 1.73; H17 -2.22 -0.97 1.99; C18 -4.41 -1.02 2.07; H19 -4.46 -2.02 2.51; C20 -5.53 -0.15 2.21; H21 -6.50 -0.55 2.51; C22 -5.41 1.26 2.12; H23 -6.23 1.90 2.44; C24 -4.15 1.85 1.78; H25 -3.97 2.92 1.90; C26 -3.08 0.96 1.42; H27 -2.07 1.41 1.33; Ru(s) 0.11 0.64 -1.71; Ru(s) -1.18 -1.54 -0.95; Ru(s) 2.17 0.21 -0.13; Ru(s) 0.69 2.57 -0.10; Ru(s) -3.71 -1.38 -0.13; Ru(s) -4.92 1.11 -0.14; Ru(s) -2.41 0.86 -0.93; H(l) -0.29 -4.10 1.68; H(l) -6.43 -1.47 0.78; N(l) 1.06 4.17 1.07"}}, "notes": ["On the clean face's lowest proposed path DFT found no saddle, as it only falls towards the products, so there is no top to compare.", "In RPBE the reactant lies above the free molecule at this structure, so barriers and rates from that state mean little there."], "doubts": ["Some of these results are doubtful; see the notes after them."], "notes_on_the_results": {"doubts": ["Ru(C6H6)(chd)* on the clean face has a ring that lies on the slab, and holds its Ru by only one carbon, so it's well on the way to splitting.", "In rev-vdW-DF2 2 of 4 starts of Ru(C6H6)(chd)* on the clean face didn't stay as they were. The lowest of those became Ru(chd)* + C6H6*, 0.92 eV below the given state, which may be short-lived."]}, "run_times": ["a search for a fragment's layers with the learned potential PET-MAD (170 atoms): 4,888 s on 16 vCPUs (AMD EPYC).", "anneals by molecular dynamics, and relaxations with a learned potential, and not DFT (120 atoms): 128 s on one shared H100.", "relaxations with a learned potential, and not DFT (120 atoms): 1 s on one shared H100.", "rev-vdW-DF2 relaxation of a slab in our DFT code, 5 runs (120 atoms): 181 to 548 s each on 16 vCPUs (AMD EPYC, Intel Xeon).", "rev-vdW-DF2 single point on a slab in our DFT code, with a search for lower electronic states, 4 runs (120 to 147 atoms): 63 to 1,431 s each on 16 vCPUs (AMD EPYC, Intel Xeon).", "a search for a fragment's poses with the learned potential PET-MAD (127 atoms): 1,795 s on 16 vCPUs (AMD EPYC).", "a search for a step's saddles with the learned potential PET-MAD, 2 runs (127 to 147 atoms): 1,721 to 4,303 s each on 16 vCPUs (AMD EPYC, Intel Xeon).", "a search for a fragment's poses among spectators with the learned potential PET-MAD (147 atoms): 2,023 s on 16 vCPUs (Intel Xeon).", "rev-vdW-DF2 search for a saddle and its ends in our DFT code, with the learned potential PET-MAD choosing the steps (147 atoms): 4,298 s on 16 vCPUs (Intel Xeon).", "r²SCAN+rVV10 single point on a slab in our DFT code, with a search for lower electronic states, 2 runs (120 to 147 atoms): 257 to 1,072 s each on 16 vCPUs (AMD EPYC, Intel Xeon).", "optB88-vdW single point on a slab in our DFT code, with a search for lower electronic states, 2 runs (120 to 147 atoms): 87 to 94 s each on 16 vCPUs (AMD EPYC).", "RPBE single point on a slab in our DFT code, with a search for lower electronic states, 2 runs (120 to 147 atoms): 59 to 82 s each on 16 vCPUs (AMD EPYC, Intel Xeon).", "rev-vdW-DF2 force constants of an adsorbate by finite differences in our DFT code, 5 runs (147 atoms): 1,247 to 4,690 s each on 16 vCPUs (AMD EPYC, Intel Xeon)."]}